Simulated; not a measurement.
{"fragment": "NH3", "formula": "H3N", "covered_by": "CO*, 10 in the cell, or 9.9 a nm²", "face": "Rh(111)", "about": "Part of a network of reactions for the thermal atomic layer deposition of Rh on itself. The slab was cut from the crystal at rev-vdW-DF2's lattice (a = 3.811 Å), and is 6.6 Å thick, with its lowest 50% of atoms held. In rev-vdW-DF2's tests of this slab with Cl, CO and an adatom, a finer k-mesh than the energies' moved an energy of adsorption by up to 0.01 eV (0.6%), a wider cell (where the site was the same) by 0.04 eV (2.1%), and more held layers by 0.06 eV (3.0%), where the percentages are of those energies' mean size. The clean slab has no moment in rev-vdW-DF2, but r²SCAN+rVV10 has a magnetic state that is 3 meV an atom lower, which isn't used.", "method": "Plane-wave PAW DFT in our DFT code. rev-vdW-DF2 made the structures and vibrations, from starts that learned potentials proposed, and r²SCAN+rVV10, optB88-vdW and RPBE are single points on those structures. optB88-vdW is close kin to rev-vdW-DF2, so their agreement shows little. RPBE has no dispersion, so it binds large fragments too weakly, to the slab and to each other. A star marks what is adsorbed. Energies are electronic, with no zero-point energy unless they say so. PET-MAD ran with D3 dispersion. The slab is Rh64, with its lowest 32 atoms held, in a cell of 1.01 nm² by 22.5 Å, with a dipole correction. Its k-mesh is 2×2 shifted for structures and 3×3 shifted for energies, which are extrapolated from a Gaussian smearing of 0.2 eV. Each energy had a search for lower electronic states. rev-vdW-DF2's also tested for a magnet, and the other methods have spin only where it found one. In a bond or a structure the slab's atoms are marked (s) and the layer's (l), and z is from the slab's highest atom under the layer alone. Atoms count as bonded within 1.22 times the sum of their covalent radii plus 0.1 Å, and hollows of different stacking aren't told apart. Wavenumbers are with the slab held still, so by the reduced mass the stretch of a bond to one of its atoms is too low, by up to about half where that atom is much the lighter. The layer is held still too, so the stretch of a heavy atom's bond to one of its light atoms can be several times too low. The layer's copies are spectators, and whatever the equation names is added to them. Every structure has that same count, which stay whole on the slab but are arranged anew, and its energy is taken against the layer alone, as its own search arranged it, which needn't be the lowest way. What is added can squeeze the spectators into the rest of a small cell, which can cost more than on a wide face at this coverage. Only a metal atom that is added, bare or in a complex, may bond to spectators, and not if one of its ligands is their like. Any other bond to one counts as another species, and so as another step. Whether such a layer would form, or last at a process's temperature, isn't tested here.", "the_layer_alone_in_rev-vdW-DF2": {"copies_by_their_bonds": {"C to 3 Rh": 6, "C to 2 Rh": 2, "C to 1 Rh": 2}}, "known_errors": ["Against 9 binding energies of H, O and small molecules on Ru, Rh and Ir, derived from measurements, the mean absolute error was 0.33 eV (29% of the mean size) in rev-vdW-DF2, 0.49 (43%) in r²SCAN+rVV10, 0.33 (29%) in optB88-vdW and 0.29 (25%) in RPBE. In rev-vdW-DF2, all of them were too strong. RPBE's error is mostly that of NH₃ and two alkanes, which it binds too weakly or not at all. In rev-vdW-DF2, 7 differences between them of over 0.2 eV (0.61 on average) were 25% off, and 100% had the right sign. So rev-vdW-DF2 missed our pass mark (0.2 eV and 25%, with differences under 50% off and 85% right in sign). Trends between faces are barely tested. No measured case had a halogen, a precursor or a large ligand, or was on Mo or a compound.", "That check is of clean faces. Among spectators only two values were checked, water's binding among O on Ru and CO's barrier to burning among O on Rh (with 0.44 of a layer, against the measured 0.5), and the mean absolute error was 0.18 eV (20% of the mean size) in rev-vdW-DF2, 0.33 (37%) in r²SCAN+rVV10, 0.18 (21%) in optB88-vdW and 0.27 (30%) in RPBE. These are too few for a pass.", "A lower arrangement may exist. A fragment that is no step's reactant has seldom had such a start.", "Of 161 random states and tops on covered faces, a search twice as long from another seed found one lower by over 0.1 eV for 29 (18%), by 1.12 eV at most, and only a higher one for 25. It found one for 1 of the 2 that had none.", "In 14 random cases with no spin in the narrower cells, VASP's r²SCAN+rVV10 gave the saddles' heights over their two ends within 0.008 eV of this program's on average (1.0% of their mean size), and 0.04 eV at worst."], "search": "The learned potential PET-MAD relaxed 72 starts, and then 32 changes to the lowest. Another learned potential relaxed the lowest again. DFT relaxed 4 of the proposed structures.", "reaction": "NH3(g) → NH3*", "its_energy_eV": {"covered": {"rev-vdW-DF2": -1.53, "r²SCAN+rVV10": -1.77, "optB88-vdW": -1.53, "RPBE": -0.56, "range": "1.21 eV, 90% of their mean size (0.24 eV without RPBE)", "signs": "agree"}, "clean": {"rev-vdW-DF2": -1.14, "r²SCAN+rVV10": -1.26, "optB88-vdW": -1.13, "RPBE": -0.59}}, "rise_from_the_clean_face_eV": {"rev-vdW-DF2": -0.4, "r²SCAN+rVV10": -0.51, "optB88-vdW": -0.4, "RPBE": 0.03, "range": "0.54 eV, 161% of their mean size (0.11 eV without RPBE)", "signs": "too near zero to tell"}, "in_rev-vdW-DF2": {"bonded": "N to 1 Rh", "bonded_on_the_clean_face": "N to 1 Rh", "bonds_to_the_slab_Å": {"N1–Rh(s)": [2.15]}, "own_bonds_Å": {"N1–H2": 1.03, "N1–H3": 1.03, "N1–H4": 1.03}, "bader_charge_e": 0.28, "bader_charges_e": {"N1": -0.99, "H2": 0.42, "H3": 0.42, "H4": 0.42}, "work_function_eV": {"the_layer_alone": 7.07, "with_it": 6.65}, "wavenumbers_cm-1": "163 228 237 362 752 756 1301 1588 1590 3296 3378 3381", "to_the_nearest_spectators_Å": ["H2–O(l) 2.13", "H4–O(l) 2.13", "H3–O(l) 2.14"], "structure_Å": "N1 0.00 0.00 2.07; H2 -0.82 0.49 2.45; H3 -0.02 -0.95 2.46; H4 0.84 0.46 2.45; Rh(s) 0.01 -0.01 -0.07; O(l) -2.68 1.52 2.53; O(l) 2.68 1.53 2.52; O(l) -0.01 -3.09 2.51"}, "run_times": ["a search for a fragment's layers with the learned potential PET-MAD (104 atoms): 1,546 s on 16 vCPUs (AMD EPYC).", "anneals by molecular dynamics, and relaxations with a learned potential, and not DFT (84 atoms): 80 s on one shared H100.", "relaxations with a learned potential, and not DFT, 2 runs (84 to 88 atoms): 1 to 2 s each on one shared H100.", "rev-vdW-DF2 relaxation of a slab in our DFT code, 8 runs (84 to 88 atoms): 51 to 173 s each on 16 vCPUs (AMD EPYC, Intel Xeon).", "rev-vdW-DF2 single point on a slab in our DFT code, with a search for lower electronic states, 4 runs (84 to 88 atoms): 41 to 823 s each on 16 vCPUs (AMD EPYC, Intel Xeon).", "a search for a fragment's poses with the learned potential PET-MAD (68 atoms): 59 s on 16 vCPUs (AMD EPYC).", "a search for a fragment's poses among spectators with the learned potential PET-MAD (88 atoms): 226 s on 16 vCPUs (AMD EPYC).", "r²SCAN+rVV10 single point on a slab in our DFT code, with a search for lower electronic states, 2 runs (84 to 88 atoms): 127 to 252 s each on 16 vCPUs (AMD EPYC).", "optB88-vdW single point on a slab in our DFT code, with a search for lower electronic states, 2 runs (84 to 88 atoms): 60 to 64 s each on 16 vCPUs (AMD EPYC).", "RPBE single point on a slab in our DFT code, with a search for lower electronic states, 2 runs (84 to 88 atoms): 76 to 112 s each on 16 vCPUs (Intel Xeon).", "rev-vdW-DF2 force constants of an adsorbate by finite differences in our DFT code (88 atoms): 299 s on 16 vCPUs (AMD EPYC)."]}